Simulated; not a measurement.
{"property": "hyperfine couplings of a paramagnetic defect, as ESR and ENDOR would see them", "host": "orthorhombic Si₂N₂O", "formula": "Si2N2O", "defect": "vanadium (V, which isn't a vacancy) on a site of Si", "symbol": "V_Si", "charge": 0, "spin_S": "1/2", "method": "Every coupling is calculated by DFT, and not measured, in the plane-wave PAW program VASP 6.6.1 (a patched build), with the tensors as in Szász, Hornos, Marsman and Gali (Phys. Rev. B 88, 075202). Each is under its method's name: the screened hybrid HSE06; DD-PBE0, an unscreened hybrid with a share of 1/ε∞ = 0.311 of exact exchange (with ε∞ from r²SCAN in our DFT code); the meta-GGA r²SCAN; or the GGA PBEsol. With less exact exchange a trapped carrier tends to spread further. The cell has 160 sites, on r²SCAN's lattice from our DFT code, with the Γ point alone, a cutoff of 400 eV and the PAW files N, O, Si_GW and V_pv. The starting structure and the spin came from an earlier search over sites, shapes and spins, in r²SCAN and HSE06 in our DFT code. HSE06 relaxed it at that spin, aiming at forces under 0.05 eV/Å. Each method was then made self-consistent at that one structure and spin, from HSE06's orbitals. The contact term includes VASP's perturbative term for the core's polarisation at N, O and V, which VASP finds with a GGA's potential in every method. It leaves out the frozen core's polarisation at Si. The calculation is scalar-relativistic, with no spin–orbit coupling, and so has no g shift and no orbital term. It has no vibrations either. Nuclear spins, moments and abundances are from EasySpin's table, after Stone (IAEA INDC(NDS)-0658 and 0650). For V the quadrupole moment is from Stone's later table (INDC(NDS)-0833).", "lab_check": "For transition-metal guests' own nuclei, the method missed its check against 28 measured couplings: HSE06's median error in a coupling's size was 39%, with 8 within 30%. DD-PBE0's was 39%, r²SCAN's 51% and PBEsol's 48%. Even the 16 d³ and d⁵ ions of V to Fe, which have little orbital moment, were all too small in size in HSE06, by 30 to 57%. The 5 d⁷ and d⁸ ions of Co, Ni and Cu, whose orbital term is left out, were all too large, by 15 to 216%. For nuclei other than transition-metal guests' own, the method passed its check against 73 measured couplings of 45 centres: HSE06's median error in a coupling's size was 7%, with 65 within 30%. DD-PBE0's was 7%, r²SCAN's 10% and PBEsol's 19%. HSE06's median error in 16 measured quadrupole couplings' sizes was 8%, and 58 of 71 centres had the point group of their source's model. Signs weren't checked, and many of the measured values were read from abstracts or from others' tables. Another 8 measured centres have no finished calculation.", "known_error": "In tests in HSE06 on a few centres, the largest coupling of the atom with the most spin changed by up to 7% in a cell twice as large (5 centres, in SiC, AlN, Si₃N₄ and HfO₂), by up to 3% with a higher cutoff and finer grids (9 centres), and by under 1% when relaxed further (10). In the first two of those tests, weaker couplings changed by up to 11% and 6%. All of those were at the Γ point. For five more centres in smaller cells of InGaZnO₄, In₂O₃ and ZnO, three of them at a mean-value point, the higher cutoff and finer grids changed none by over 4%. In narrower gaps the spin reaches further, and the errors are larger: for Se⁺ in Si, in PBEsol, 512 sites on a mesh changed the nearest Si's coupling by about 20%, and a weaker one by over a factor of two. Each PAW file was tested on a few small radicals or free ions, against all-electron X2C in PySCF in the same functional, with the coupling's operator by our own code. Each isotope below has VASP's error in a for the worst test with s-like spin, and for the worst with pure p or d spin, whose a comes from polarisation alone, where there was such a test. Those errors are percentages of the all-electron HSE06 value, and a positive one lies on the side away from zero. With p or d spin, much of r²SCAN's and PBEsol's difference from HSE06 in a is this error in the core's treatment, so b and the atoms' spins compare the functionals more fairly. The field gradients weren't tested in that way. Quadrupole couplings of B, Zn, Ga, Ge and In may be somewhat off. Searching 47 defects again, with three times the random moves, found a state that was over 0.1 eV lower at 5 of their 154 stable charges (3%), all in oxides.", "definitions": "Couplings are for H = S·A·I, with the state's whole spin S, and include the sign of the isotope's magnetic moment. The isotropic part a is the contact term. The axial part b is half of the dipolar principal value of largest size, so an axial tensor has a + 2b along its axis and a − b across it. At g = 2, 28.0 MHz splits a line by 1 mT. Vzz is the electric field gradient's principal value of largest size, and η is |Vxx − Vyy|/|Vzz|. In the methods other than HSE06, b and Vzz are from the principal values whose axes lie nearest to HSE06's. An atom's spin is the net spin, in electrons, of all the space that is nearer to it than to any other atom, so a vacancy's is shared among its neighbours. The parts by angular momentum are those within its PAW sphere, which misses much of a diffuse orbital and can take in some of a neighbour's. Places are in Å from the defect's middle. They and the axes are in the Cartesian frame of the primitive cell below. A small v is a vacancy.", "notes": ["In DD-PBE0, HSE06, PBEsol and r²SCAN VASP's core term at a nucleus of V was far from what its d spin would give, or differed too much between the methods, so that contact term isn't given.", "Spin lies in the d shell of V. Except in high-spin d⁵ and octahedral d³, the missing orbital term can change its couplings by up to a factor of three, or even their sign."], "structure_in_HSE06": {"in_words": "One V lies on a 4-fold site of Si, with 1 O at 1.75 Å and 3 N at 1.84 to 1.85 Å.", "atoms_as_element_x_y_z_spin": ["V 0.00 0.00 0.00 0.96", "O 1.69 -0.42 0.23 0.01", "N -0.42 0.23 -1.78 0.00", "N -1.11 -1.24 0.79 0.00", "N -0.45 1.63 0.75 0.00"]}, "spin_on_all_atoms_by_element": {"HSE06": {"N": 0.0, "O": 0.01, "Si": 0.03, "V": 0.96}, "DD-PBE0": {"N": -0.01, "O": 0.01, "Si": 0.03, "V": 0.97}, "r²SCAN": {"N": 0.0, "O": 0.01, "Si": 0.04, "V": 0.95}, "PBEsol": {"N": 0.03, "O": 0.02, "Si": 0.05, "V": 0.91}}, "isotopes": {"⁵¹V": {"I": "7/2", "γ/2π_MHz/T": 11.213, "Q_barn": -0.052, "natural_abundance_percent": 99.75, "tests_on_radicals": {"with pure d spin": {"all_electron_a_in_HSE06_MHz": -278, "VASP's_error_percent": {"HSE06": 1, "PBEsol": 5}}}}, "²⁹Si": {"I": "1/2", "γ/2π_MHz/T": -8.465, "natural_abundance_percent": 4.6832, "tests_on_radicals": {"with s-like spin": {"all_electron_a_in_HSE06_MHz": -416, "VASP's_error_percent": {"HSE06": 1, "r²SCAN": -5, "PBEsol": 2}}, "with pure p spin": {"all_electron_a_in_HSE06_MHz": -145, "VASP's_error_percent": {"HSE06": 3, "r²SCAN": -15, "PBEsol": 8}}, "VASP's_error_in_b_in_HSE06_percent": -1}}, "¹⁷O": {"I": "5/2", "γ/2π_MHz/T": -5.774, "Q_barn": -0.0256, "natural_abundance_percent": 0.038, "tests_on_radicals": {"with s-like spin": {"all_electron_a_in_HSE06_MHz": -275, "VASP's_error_percent": {"HSE06": 3, "r²SCAN": 15, "PBEsol": 6}}, "with pure p spin": {"all_electron_a_in_HSE06_MHz": -58.8, "VASP's_error_percent": {"HSE06": 5, "r²SCAN": 69, "PBEsol": 19}}, "VASP's_error_in_b_in_HSE06_percent": 2}}, "¹⁴N": {"I": "1", "γ/2π_MHz/T": 3.078, "Q_barn": 0.02044, "natural_abundance_percent": 99.632, "tests_on_radicals": {"with s-like spin": {"all_electron_a_in_HSE06_MHz": 127, "VASP's_error_percent": {"HSE06": 2, "r²SCAN": 13, "PBEsol": 5}}, "with pure p spin": {"all_electron_a_in_HSE06_MHz": 26.2, "VASP's_error_percent": {"HSE06": 6, "r²SCAN": 67, "PBEsol": 22}}, "VASP's_error_in_b_in_HSE06_percent": 3}}}, "about_the_shells": "No symmetry was imposed on the runs. The approximate point group has those of the crystal's operations that keep the nearby atoms within 0.07 Å (0.2 Å in a flexible network, if its bonds match), and the main spins and their couplings within 15%, in HSE06 or on a mesh if one was run. Spins and tensors are averaged over it, since the supercell and its k-point often have less symmetry than the defect. Where they split like nuclei by more than that, the group found is too low. A shell is the nuclei of one element that lie about as far from the defect's middle and whose principal values match within about 5% of the largest, by symmetry or by chance. Its values are their mean, and its place, neighbours and axis are those of one of them. Only the defect's own atoms, those with the most spin and the most strongly coupled are given, and none that lies nearly as close to the defect's image in the next cell. The values are for one frozen structure, whose spin can be gathered on fewer atoms than ESR finds. A real centre that hops or tunnels between like distortions shows their average, and one on another of the host's sites may differ.", "approximate_point_group": "C1", "shells": [{"nucleus": "⁵¹V", "count": 1, "role": "the defect's own and the one with the most spin in HSE06", "place_Å": "0.00 0.00 0.00", "neighbours": "1 O at 1.75 Å and 3 N at 1.84 to 1.85 Å", "spin_on_each_atom": {"HSE06": 0.96, "DD-PBE0": 0.966, "r²SCAN": 0.949, "PBEsol": 0.906}, "spin_in_its_sphere_in_HSE06": {"s": 0.007, "p": 0.007, "d": 0.946}, "axial_b_MHz": {"HSE06": -92.8, "DD-PBE0": -94.3, "r²SCAN": -85.7, "PBEsol": -85.5}, "quadrupole_coupling_eQVzz/h_MHz": {"HSE06": -8.12, "DD-PBE0": -8.39, "r²SCAN": -7.42, "PBEsol": -6.87}, "η_in_HSE06": 0.61}, {"nucleus": "²⁹Si", "count": 2, "place_Å": "-0.04 1.75 -2.47", "from_the_nearest_atom_with_the_most_spin_Å": 3.03, "neighbours": "1 O at 1.62 Å and 3 N at 1.72 Å", "spin_on_each_atom": {"HSE06": 0.007, "DD-PBE0": 0.006, "r²SCAN": 0.009, "PBEsol": 0.01}, "spin_in_its_sphere_in_HSE06": {"s": 0.003, "p": 0.004, "d": 0.001}, "isotropic_a_MHz": {"HSE06": -27.9, "DD-PBE0": -26.5, "r²SCAN": -33.7, "PBEsol": -37.9}, "axial_b_MHz": {"HSE06": -1.91, "DD-PBE0": -1.89, "r²SCAN": -2.05, "PBEsol": -2.14}, "principal_values_in_HSE06_MHz": [-31.7, -26.2, -25.8], "axis_of_b_in_HSE06": "0.21 0.85 -0.48"}, {"nucleus": "²⁹Si", "count": 1, "place_Å": "-1.36 2.85 -0.03", "from_the_nearest_atom_with_the_most_spin_Å": 3.16, "neighbours": "1 O at 1.62 Å and 3 N at 1.71 to 1.73 Å", "spin_on_each_atom": {"HSE06": 0.006, "DD-PBE0": 0.006, "r²SCAN": 0.007, "PBEsol": 0.008}, "spin_in_its_sphere_in_HSE06": {"s": 0.002, "p": 0.003, "d": 0.001}, "isotropic_a_MHz": {"HSE06": -22.5, "DD-PBE0": -21.3, "r²SCAN": -28.2, "PBEsol": -30.8}, "axial_b_MHz": {"HSE06": -1.53, "DD-PBE0": -1.51, "r²SCAN": -1.69, "PBEsol": -1.7}, "principal_values_in_HSE06_MHz": [-25.6, -21.2, -20.7], "axis_of_b_in_HSE06": "-0.34 0.82 -0.46"}, {"nucleus": "²⁹Si", "count": 1, "place_Å": "-0.05 1.73 2.42", "from_the_nearest_atom_with_the_most_spin_Å": 2.97, "neighbours": "1 O at 1.62 Å and 3 N at 1.71 to 1.73 Å", "spin_on_each_atom": {"HSE06": 0.003, "DD-PBE0": 0.003, "r²SCAN": 0.004, "PBEsol": 0.005}, "spin_in_its_sphere_in_HSE06": {"s": 0.002, "p": 0.002}, "isotropic_a_MHz": {"HSE06": -15.3, "DD-PBE0": -14.5, "r²SCAN": -19.4, "PBEsol": -21.3}, "axial_b_MHz": {"HSE06": -1.24, "DD-PBE0": -1.23, "r²SCAN": -1.32, "PBEsol": -1.35}, "principal_values_in_HSE06_MHz": [-17.8, -14.4, -13.8], "axis_of_b_in_HSE06": "-0.04 0.22 0.98"}, {"nucleus": "²⁹Si", "count": 1, "place_Å": "-1.39 -1.04 2.45", "from_the_nearest_atom_with_the_most_spin_Å": 3.01, "neighbours": "1 O at 1.62 Å and 3 N at 1.70 to 1.73 Å", "spin_on_each_atom": {"HSE06": 0.004, "DD-PBE0": 0.003, "r²SCAN": 0.004, "PBEsol": 0.005}, "spin_in_its_sphere_in_HSE06": {"s": 0.001, "p": 0.002}, "isotropic_a_MHz": {"HSE06": -10.3, "DD-PBE0": -9.69, "r²SCAN": -13.0, "PBEsol": -14.8}, "axial_b_MHz": {"HSE06": -1.35, "DD-PBE0": -1.33, "r²SCAN": -1.44, "PBEsol": -1.49}, "principal_values_in_HSE06_MHz": [-13.0, -9.19, -8.74], "axis_of_b_in_HSE06": "-0.54 -0.10 0.83"}, {"nucleus": "²⁹Si", "count": 1, "place_Å": "-1.41 -2.73 -0.02", "from_the_nearest_atom_with_the_most_spin_Å": 3.07, "neighbours": "1 O at 1.62 Å and 3 N at 1.71 to 1.73 Å", "spin_on_each_atom": {"HSE06": 0.003, "DD-PBE0": 0.003, "r²SCAN": 0.003, "PBEsol": 0.004}, "spin_in_its_sphere_in_HSE06": {"s": 0.001, "p": 0.001, "d": 0.001}, "isotropic_a_MHz": {"HSE06": -10.3, "DD-PBE0": -9.71, "r²SCAN": -11.2, "PBEsol": -13.7}, "axial_b_MHz": {"HSE06": -0.72, "DD-PBE0": -0.72, "r²SCAN": -0.66, "PBEsol": -0.67}, "principal_values_in_HSE06_MHz": [-11.7, -9.85, -9.25], "axis_of_b_in_HSE06": "0.09 1.00 0.04"}, {"nucleus": "¹⁷O", "count": 1, "place_Å": "1.69 -0.42 0.23", "from_the_nearest_atom_with_the_most_spin_Å": 1.75, "neighbours": "1 Si at 1.62 Å and 1 V at 1.75 Å", "spin_on_each_atom": {"HSE06": 0.007, "DD-PBE0": 0.006, "r²SCAN": 0.006, "PBEsol": 0.011}, "spin_in_its_sphere_in_HSE06": {"s": -0.001, "p": -0.006}, "isotropic_a_MHz": {"HSE06": 5.67, "DD-PBE0": 5.88, "r²SCAN": 4.78, "PBEsol": 5.2}, "core's_part_of_a_in_HSE06_MHz": -0.59, "axial_b_MHz": {"HSE06": -3.43, "DD-PBE0": -3.46, "r²SCAN": -3.4, "PBEsol": -3.07}, "principal_values_in_HSE06_MHz": [11.4, 6.77, -1.18], "axis_of_b_in_HSE06": "0.16 0.89 0.43", "quadrupole_coupling_eQVzz/h_MHz": {"HSE06": -3.06, "DD-PBE0": -3.09, "r²SCAN": -2.8, "PBEsol": -2.74}, "η_in_HSE06": 0.3}, {"nucleus": "¹⁴N", "count": 1, "place_Å": "-0.42 0.23 -1.78", "from_the_nearest_atom_with_the_most_spin_Å": 1.84, "neighbours": "2 Si at 1.71 to 1.72 Å and 1 V at 1.84 Å", "spin_on_each_atom": {"HSE06": -0.005, "DD-PBE0": -0.006, "r²SCAN": -0.002, "PBEsol": 0.006}, "spin_in_its_sphere_in_HSE06": {"s": -0.003, "p": -0.018}, "isotropic_a_MHz": {"HSE06": -6.84, "DD-PBE0": -6.96, "r²SCAN": -5.53, "PBEsol": -6.24}, "core's_part_of_a_in_HSE06_MHz": 1.16, "axial_b_MHz": {"HSE06": -1.61, "DD-PBE0": -1.58, "r²SCAN": -1.87, "PBEsol": -1.57}, "principal_values_in_HSE06_MHz": [-10.1, -6.6, -3.86], "quadrupole_coupling_eQVzz/h_MHz": {"HSE06": 0.69, "DD-PBE0": 0.71, "r²SCAN": 0.61, "PBEsol": 0.59}, "η_in_HSE06": 0.98}], "agreement_between_methods": {"about": "Each is against HSE06. The overlap is 1 − Σ|s − s′|/Σ(|s| + |s′|) over all atoms, and is 1 where their spins are the same. The counts and the mean are over the shells above that have a principal value of 5 MHz or more in HSE06, and the mean is of the changes' sizes, in the principal value whose axis lies nearest to that of HSE06's largest.", "DD-PBE0": {"overlap_of_the_atoms'_spins": 0.99, "shells_with_the_same_sign_of_a": "7 of 7", "same_strongest_shell": true, "mean_change_in_the_largest_principal_value_percent": 4}, "r²SCAN": {"overlap_of_the_atoms'_spins": 0.99, "shells_with_the_same_sign_of_a": "7 of 7", "same_strongest_shell": true, "mean_change_in_the_largest_principal_value_percent": 16}, "PBEsol": {"overlap_of_the_atoms'_spins": 0.95, "shells_with_the_same_sign_of_a": "7 of 7", "same_strongest_shell": true, "mean_change_in_the_largest_principal_value_percent": 26}}, "host_crystal": {"space_group": "Cmc2_1", "primitive_cell_Å": ["0.0000 0.0000 4.8559", "4.4423 2.7505 0.0000", "-4.4423 2.7505 0.0000"], "supercell_matrix": [[-2, 2, 1], [-2, -2, -1], [0, -2, 1]], "nearest_image_Å": 13.5}, "run_times": ["a rough start in PBEsol or PBEsol+U, an HSE06 relaxation, and the couplings in HSE06 and then in the three other methods, in VASP (160 atoms): 5,403 s on 16 vCPUs (Intel Xeon)."]}